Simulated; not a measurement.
{"formula": "C13H13NO", "space_group": "P-1", "property": "Bader charges", "method": {"name": "r²SCAN+rVV10, with Bader's analysis of the density", "program": "our DFT code", "known_error": "In our tests on over 100 crystals, our DFT code's and VASP's mean charges of an element differed by 0.01 e in the median, and by about 0.3 e at most, in perchlorates, where our DFT code's match a calculation with all the electrons."}, "notes": ["Sites are numbered by element in the order of the structure's list, and are given only where an element's atoms differ by 0.05 e or more.", "A Bader charge is not an oxidation state: in a salt it's usually smaller, and in an alloy it also counts how the atoms share the space.", "Our own script averages the atoms' charges, and gives any maximum of the density on a bond between two like atoms of a non-metal or metalloid to those atoms.", "The remaining notes are on the crystal's structure and ground state.", "In a crystal of molecules, the gap in r²SCAN+rVV10 was typically 35 to 45% narrower than by G₀W₀ in our tests."], "values": {"mean_charges_e": {"C": 0.07, "H": 0.12, "O": -1.24, "N": -1.2}, "charges_of_unlike_sites_e": {"C1": -0.04, "C2": 0.33, "C3": -0.04, "C4": -0.05, "C5": -0.03, "C6": -0.04, "C7": -0.05, "C8": -0.03, "C9": 0.35, "C10": -0.01, "C11": -0.04, "C12": 0.54, "C13": -0.04, "H1": 0.45, "H2": 0.05, "H3": 0.04, "H4": 0.06, "H5": 0.06, "H6": 0.62, "H7": 0.04, "H8": 0.07, "H9": 0.01, "H10": 0.04, "H11": 0.07, "H12": 0.05, "H13": 0.04}, "mean_basin_volumes_Å3": {"C": 10.6, "H": 5.9, "O": 15.8, "N": 12.1}}, "structure": {"cell": {"a": 5.473, "b": 7.664, "c": 11.616, "alpha": 92, "beta": 92.27, "gamma": 90.78}, "sites": [["C", "2i", 0.0347, 0.2599, 0.4495], ["C", "2i", 0.0809, 0.7264, 0.787], ["C", "2i", 0.1283, 0.3595, 0.261], ["C", "2i", 0.1707, 0.8275, 0.5987], ["C", "2i", 0.1846, 0.3523, 0.3781], ["C", "2i", 0.2295, 0.8218, 0.7162], ["C", "2i", 0.2232, 0.8729, 0.1651], ["C", "2i", 0.2644, 0.8528, 0.2826], ["C", "2i", 0.33, 0.8245, 0.9583], ["C", "2i", 0.3721, 0.7946, 0.0843], ["C", "2i", 0.388, 0.3264, 0.7584], ["C", "2i", 0.4327, 0.3071, 0.8765], ["C", "2i", 0.4603, 0.753, 0.3202], ["H", "2i", -0.0116, 0.7024, 0.9532], ["H", "2i", 0.0772, 0.2563, 0.5412], ["H", "2i", 0.0727, 0.9527, 0.1352], ["H", "2i", 0.1472, 0.9177, 0.3432], ["H", "2i", 0.2436, 0.4342, 0.2061], ["H", "2i", 0.2268, 0.4975, 0.9291], ["H", "2i", 0.2873, 0.9036, 0.5454], ["H", "2i", 0.2332, 0.4027, 0.7294], ["H", "2i", 0.2801, 0.9613, 0.9462], ["H", "2i", 0.3469, 0.4206, 0.4136], ["H", "2i", 0.3905, 0.892, 0.7507], ["H", "2i", 0.4989, 0.8028, 0.9134], ["H", "2i", 0.4964, 0.7375, 0.4117], ["O", "2i", 0.2867, 0.3813, 0.9558], ["N", "2i", 0.1407, 0.7066, 0.9052]], "relaxed_in": "r²SCAN+rVV10", "starting_structure": "a measured one from the Crystallography Open Database"}, "ground_state": {"method": "r²SCAN+rVV10", "program": "our DFT code", "energy_above_hull_meV_per_atom": 158, "magnetic_order": "none"}, "notes_on_the_results": {"notes": ["The remaining notes are on the crystal's structure and ground state.", "Its volume ends 7% smaller than in the measured structure from which it began. The calculation leaves out thermal and zero-point expansion."]}, "run_times": {"this_property": ["Our DFT code, r²SCAN+rVV10 single point with Bader charges (56 atoms, 84 k-points): 25 s on 16 vCPUs (AMD EPYC)."]}}